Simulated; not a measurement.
{"formula": "Cu2Fe3V(PO4)6", "space_group": "P1", "property": "relaxed structure and formation energy", "method": {"name": "r²SCAN+U (U = 2.5 eV on Fe and 1 eV on V)", "program": "dft", "known_error": "On oxides and halides with a U in our tests, it missed measured formation enthalpies by 0.03 eV per atom and volumes by 1% on average. Its competing phases and elements may have used any of our builds. Put on one zero, their energies agreed within 0.13 meV per atom in nine of ten, but about one magnetic run in fifty ended in another state."}, "notes": ["A learned potential took the relaxation's first steps, and DFT finished it. No distortion of lower symmetry was looked for, except any that an order of spins or orbitals brings, so the crystal may be unstable against one.", "The hull is built from a list of measured and predicted phases of these elements, in the same method. Most of those were relaxed by a learned potential and then loosely by DFT, which in a few left the potential's cell as it was.", "The energies of the metals with a U, and of O₂, F₂ and Cl₂, each have a shift that is fitted to measured formation enthalpies.", "A label such as Cu1 counts that element's sites, in the structure's order.", "The formation energy is relative to fcc Cu, Fe's fitted energy, V's fitted energy, black P (measured enthalpies usually start from red P or else from white P, which lies higher) and O₂'s fitted energy.", "r²SCAN binds monovalent Cu in oxides too weakly against divalent Cu and the metal, by about 0.1 eV for each Cu atom in our test against measurement. So it makes Cu₂O unstable against CuO and Cu, though the real one is stable.", "r²SCAN+U can choose the wrong magnetic order, or give one to a crystal that really has none."], "caution": "Some of these results are doubtful; see the notes after them.", "structure": {"cell": {"a": 8.277, "b": 8.281, "c": 8.544, "alpha": 117.94, "beta": 92.34, "gamma": 118.22}, "sites": [["Cu", "1a", 0, 0, 0], ["Cu", "1a", 0.4955, 0.0005, 0.497], ["Fe", "1a", 0.3627, 0.2908, 0.6463], ["Fe", "1a", 0.639, 0.7083, 0.3466], ["Fe", "1a", 0.8576, 0.2905, 0.1474], ["V", "1a", 0.1398, 0.7034, 0.8441], ["P", "1a", 0.0553, 0.7857, 0.5305], ["P", "1a", 0.2475, 0.4792, 0.0332], ["P", "1a", 0.4513, 0.2001, 0.2422], ["P", "1a", 0.5469, 0.792, 0.7457], ["P", "1a", 0.758, 0.5242, 0.9657], ["P", "1a", 0.9448, 0.2074, 0.4646], ["O", "1a", 0.0226, 0.5688, 0.3864], ["O", "1a", 0.0823, 0.8229, 0.73], ["O", "1a", 0.0849, 0.299, 0.0507], ["O", "1a", 0.1046, 0.1897, 0.5259], ["O", "1a", 0.17, 0.5876, 0.967], ["O", "1a", 0.2495, 0.0162, 0.0771], ["O", "1a", 0.2536, 0.9685, 0.551], ["O", "1a", 0.3192, 0.3714, 0.886], ["O", "1a", 0.3749, 0.7965, 0.8177], ["O", "1a", 0.4008, 0.6729, 0.2246], ["O", "1a", 0.4428, 0.1671, 0.4063], ["O", "1a", 0.4824, 0.4183, 0.2986], ["O", "1a", 0.5073, 0.5684, 0.6726], ["O", "1a", 0.542, 0.8328, 0.5887], ["O", "1a", 0.6, 0.3382, 0.7741], ["O", "1a", 0.606, 0.1722, 0.1705], ["O", "1a", 0.7027, 0.6572, 0.1178], ["O", "1a", 0.7413, 0.9664, 0.9101], ["O", "1a", 0.745, 0.0422, 0.4563], ["O", "1a", 0.842, 0.4274, 0.0259], ["O", "1a", 0.8867, 0.8043, 0.4934], ["O", "1a", 0.9188, 0.6963, 0.9298], ["O", "1a", 0.9365, 0.1773, 0.2748], ["O", "1a", 0.9938, 0.4417, 0.6242]], "relaxed_in": "r²SCAN+U (U = 2.5 eV on Fe and 1 eV on V)", "before_relaxation": {"source": "a calculated one from the Materials Project", "space_group": "R3", "cell": {"a": 8.604, "c": 20.903}, "sites": [["Cu", "3a", 0, 0, 0], ["Cu", "3a", 0, 0, 0.4988], ["Fe", "3a", 0, 0, 0.1421], ["Fe", "3a", 0, 0, 0.3537], ["Fe", "3a", 0, 0, 0.6413], ["V", "3a", 0, 0, 0.8542], ["P", "9b", 0.0005, 0.7064, 0.2465], ["P", "9b", 0.0406, 0.3731, 0.414], ["O", "9b", 0.0025, 0.1831, 0.8077], ["O", "9b", 0.0171, 0.8385, 0.9162], ["O", "9b", 0.0275, 0.1884, 0.4235], ["O", "9b", 0.1378, 0.6685, 0.8529], ["O", "9b", 0.138, 0.6739, 0.9748], ["O", "9b", 0.1404, 0.4701, 0.3543], ["O", "9b", 0.1664, 0.6811, 0.2414], ["O", "9b", 0.1683, 0.4796, 0.7434]]}}, "values": {"formation_energy_eV_per_atom": -2.1, "energy_above_hull_meV_per_atom": 50, "band_gap_eV": 0.68, "gap_is_direct": false, "least_direct_gap_eV": 1.01, "density_g_per_cm3": 3.54, "volume_Å3_per_atom": 11.92, "magnetic_order": "ferrimagnetic", "kind_of_order_is_decided_in_this_method": true, "net_moment_μB_per_formula_unit": 5.0, "dimensions_of_bonding": 3, "is_polar": true, "nearest_neighbours_Å": {"P–O": 1.5, "V–O": 1.79, "Fe–O": 1.9, "Cu–O": 1.99}, "neighbours": {"Cu1": "6 O (4 at 2.02 to 2.09 and 2 at 2.35 to 2.42 Å)", "Cu2": "6 O at 1.99 to 2.35 Å", "Fe1 and Fe3": "6 O at 1.90 to 2.13 Å [FeO₆ octahedron, uneven bonds, angles 74 to 104°]", "Fe2": "6 O at 1.92 to 2.22 Å [FeO₆ octahedron, uneven bonds, angles 71 to 104°]", "V": "6 O at 1.79 to 2.07 Å [VO₆ octahedron, uneven bonds, angles 73 to 100°]", "P1, P2, P3, P4, P5 and P6": "4 O at 1.50 to 1.60 Å", "O1, O4, O8, O12, O13, O16, O17, O20 and O21": "1 P at 1.50 to 1.52 Å and 1 Fe at 1.90 to 1.95 Å (P–O–Fe 145 to 157°)", "O2": "1 P at 1.57 Å, 1 V at 1.86 Å (P–O–V 136°) and 1 Cu at 2.42 Å", "O3, O7, O11, O14, O18 and O19": "1 P at 1.53 to 1.55 Å, 1 Cu at 1.99 to 2.09 Å and 1 Fe at 2.06 to 2.22 Å", "O5, O9 and O24": "1 P at 1.58 to 1.59 Å and 1 V at 1.79 to 1.80 Å (P–O–V 153 to 161°)", "O6 and O22": "1 P at 1.58 to 1.60 Å, 1 Cu at 2.02 to 2.06 Å and 1 V at 1.98 to 2.07 Å", "O10, O15 and O23": "1 P at 1.51 to 1.52 Å, 1 Fe at 1.97 to 2.01 Å (P–O–Fe 126 to 133°) and 1 Cu at 2.31 to 2.35 Å"}, "shortest_distances_of_other_pairs_Å": {"Cu–Fe": 2.89, "Cu–V": 2.98}, "lowest_mixture_of_other_formulas": [{"formula": "CuFe2(P2O7)2", "space_group": "P2_1/c", "share_of_atoms": 0.875, "formation_energy_eV_per_atom": -2.172, "structure_is_from": "the Materials Project"}, {"formula": "CuV2O6", "space_group": "P-1", "share_of_atoms": 0.125, "formation_energy_eV_per_atom": -1.997, "structure_is_from": "the Materials Project"}], "energy_above_that_mixture_meV_per_atom": 50}, "notes_on_the_results": {"notes": ["The crystal's relaxation began in space group R3 with 36 atoms in the primitive cell, and didn't keep that symmetry.", "Through its 6 O, Cu1 shares faces with 1 Fe and 1 V, and corners with 6 P. Through its 6 O, Cu2 shares faces with 2 Fe, and corners with 6 P. Through its 6 O, each Fe shares a face with 1 Cu, and corners with 6 P. Through its 6 O, V shares a face with 1 Cu, and corners with 6 P. Through its 4 O, each P shares corners with 2 Cu, 3 Fe and 1 V.", "No other structure of this formula was found to lie lower.", "The starting structure's symmetry leaves electrons in a partly filled degenerate level, so strains that split it were tried too, and led to this state.", "Occupations of the d shells' natural orbitals, out of 1 for each spin, with U = 2.5 eV on Fe and 1 eV on V: Fe3, majority 1.00, 0.99 × 4 and minority 0.22, 0.21, 0.11, 0.10, 0.08; Fe2, majority 1.00, 0.99 × 4 and minority 0.22, 0.20, 0.11, 0.10, 0.07; Fe1, majority 1.00, 0.99 × 4 and minority 0.23, 0.21, 0.11, 0.10, 0.07; V, 0.35, 0.34, 0.30, 0.29, 0.26 in both spins.", "The band gap runs from the top of the valence bands at the zone-boundary point k = (0.5, 0, −0.5) in the majority spin to the bottom of the conduction bands at the zone-boundary point k = (0.5, −0.5, 0) in the other. The least direct gap within one spin lies at the zone-boundary point k = (0.5, 0, −0.5). Here k is in the reciprocal axes of the conventional cell.", "The crystal has moments on Cu, which has no U, and in our tests on such compounds the gap in r²SCAN+U was typically a third of HSE06's."]}, "run_times": {"relaxation_and_ground_state": ["The learned potential PET-OMat, first guess at the structure, which DFT may not use (36 atoms): 11 s on 4 vCPUs (AMD EPYC).", "r²SCAN+U single point, 24 runs: from 34 s (36 atoms, 3×3×3 k-mesh, spin-polarised) to 3.4 min (36 atoms, 6×6×6 k-mesh, spin-polarised) on 16 vCPUs (AMD EPYC), summing to 28 min.", "r²SCAN+U search for the lowest filling of the orbitals (36 atoms, 9 k-points, spin-polarised, light settings): 3.2 min on 4 vCPUs (AMD EPYC).", "r²SCAN+U relaxation (36 atoms, 98 k-points, spin-polarised, 10 steps): 8.1 min on 16 vCPUs (AMD EPYC).", "r²SCAN+U single point, 20 runs (spin-polarised): from 32 s (36 atoms, 48 k-points, light settings) to 2.3 min (36 atoms, 5×5×5 k-mesh) on 16 vCPUs (AMD EPYC), summing to 17 min.", "r²SCAN+U relaxation, 2 runs (36 atoms, 5×5×5 k-mesh, spin-polarised): 4.2 min (12 steps) and 5.9 min (13 steps) on 16 vCPUs (AMD EPYC).", "r²SCAN+U single point with band energies, 3 runs (36 atoms, 5×5×5 k-mesh, spin-polarised): from 2.2 min (bands at 15 k-points) to 4.2 min (bands at 198 k-points) on 16 vCPUs (AMD EPYC), summing to 9.1 min.", "Together these used 20 vCPU-hours."]}}